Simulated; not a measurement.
{"formula": "ZnAl2S4", "space_group": "Fd-3m", "property": "point defect", "of": {"defect": "S on Zn's site"}, "method": {"name": "DD-RSH-CAM supercell at one k-point, with the atoms held where r²SCAN left them after a search in PBEsol, and corrected for its size", "program": "VASP 6.6.1, with our DFT code for the band gap and the permittivities, and pydefect 0.10.1 for the correction", "known_error": "This sort of defect wasn't checked systematically, but donors' levels deeper than 0.1 eV were 0.4 eV from measured ones on average, and anion vacancies' 0.2 eV."}, "notes": ["Only the nearest neighbours are listed, so longer bonds may be left out.", "The remaining notes are on the crystal's structure and ground state.", "The gap in r²SCAN is typically 20 to 30% too narrow, by our tests."], "caution": "Some of these results are doubtful; see the notes after them.", "structure": {"origin_choice": 2, "cell": {"a": 10.017}, "sites": [["Zn", "8a", 0.125, 0.125, 0.125], ["Al", "16d", 0.5, 0.5, 0.5], ["S", "32e", 0.2593, 0.2593, 0.2593]], "relaxed_in": "r²SCAN", "starting_structure": "a measured one from the Crystallography Open Database"}, "values": {"host_band_gap_eV": 3.86, "stable_charges": [2, 1, 0, -1, -2], "transition_levels": [{"charges": "+2/+1", "above_valence_band_eV": 0.85, "below_conduction_band_eV": 3.01}, {"charges": "+1/0", "above_valence_band_eV": 0.94, "below_conduction_band_eV": 2.92}, {"charges": "0/-1", "above_valence_band_eV": 2.34, "below_conduction_band_eV": 1.52}, {"charges": "-1/-2", "above_valence_band_eV": 2.75, "below_conduction_band_eV": 1.11}]}, "ground_state": {"method": "r²SCAN", "program": "our DFT code", "energy_above_hull_meV_per_atom": 0, "magnetic_order": "none"}, "notes_on_the_results": {"notes": ["Charges from +4 to −2 were calculated, in a supercell of 56 atoms whose images lie 10.0 Å apart. There, at one mean-value k-point, away from Γ, VASP relaxed 24 defect structures with PBEsol, and then, with r²SCAN, the best at each charge that the defect held. A relaxation stops, often at its first step in the second functional, once it is predicted to gain under 4 meV more in the first or 8 meV in the second, and that gain is counted. One that runs out of steps may have up to 50 meV left. The size correction (after Kumagai and Oba) uses a static permittivity of 10.6.", "VASP then ran DD-RSH-CAM on five of the defect's structures and on the perfect cell, with the atoms held. Those are the states that were stable in r²SCAN or might become so, and the hybrid hasn't tested any other charge. The valence-band top is the perfect cell's highest level, moved by r²SCAN's step from its k-point to the true top, and the gap of 3.9 eV is DD-RSH-CAM's by our DFT code. DD-RSH-CAM's share of exact exchange falls from 100% at short range to 17% at long range, which is the inverse of the crystal's electronic permittivity, and is half way between at 0.4 Å.", "As the Fermi level rises through the gap, the defect's charge goes from +2 to +1, then 0, then −1, then −2. (+2/+1) lies 0.85 eV above the valence-band top and 3.01 eV below the conduction-band bottom. (+1/0) lies 0.94 eV above the valence-band top and 2.92 eV below the conduction-band bottom. (0/−1) lies 2.34 eV above the valence-band top and 1.52 eV below the conduction-band bottom. (−1/−2) lies 2.75 eV above the valence-band top and 1.11 eV below the conduction-band bottom.", "Counting from the valence-band top, the study from r²SCAN's energies, in HSE06's gap of 3.4 eV, has (+2/+1) at 0.66 eV; (+1/0) at 0.88 eV; (0/−1) at 2.09 eV; (−1/−2) at 2.56 eV. That puts (+2/+1) 2.77 eV, (+1/0) 2.55 eV, (0/−1) 1.34 eV and (−1/−2) 0.87 eV below HSE06's conduction-band bottom.", "At a charge of +2, it has 4 S at 2.01 to 2.50 Å, where Zn had 4 S at 2.33 Å. At a charge of +1, with one unpaired electron and 58% of the atoms' spin on two S, it has 3 S at 2.28 Å, where Zn had 4 S at 2.33 Å (of which 1 S is now 3.10 Å away), and lies 0.7 Å off the site. At a charge of 0, it has 3 S at 2.29 Å, where Zn had 4 S at 2.33 Å (of which 1 S is now 3.17 Å away), and lies 0.8 Å off the site. At a charge of −1, with one unpaired electron and 65% of the atoms' spin on one S, it has 2 S at 2.19 to 2.23 Å, where Zn had 4 S at 2.33 Å (of which 2 S are now 2.88 to 3.14 Å away), and lies 0.9 Å off the site. At a charge of −2, it has 2 S at 2.18 to 2.22 Å, where Zn had 4 S at 2.33 Å (of which 2 S are now 3.16 to 3.20 Å away), and lies 1.1 Å off the site.", "At a charge of +2, DD-RSH-CAM leaves a force of 1.1 eV/Å, net of any in the perfect cell, on an atom, so that state might gain up to some tenths of an eV by relaxing.", "The charge +1 is stable by only 0.04 eV, which is within this method's error, so it may not be stable at all."]}, "run_times": {"this_property": ["Our DFT code, r²SCAN DFPT permittivity and Born charges with their ground state (14 atoms, 4×4×4 k-mesh, further k-points of its own for the field's response): 13 s on 16 vCPUs (AMD EPYC).", "Our DFT code, RPA@r²SCAN dielectric matrix at one q-point with its ground state (14 atoms, 4 k-points, 1,048 empty bands, 150 eV screening cutoff): 24 s on 16 vCPUs (AMD EPYC).", "Our DFT code, DD-RSH-CAM single point (14 atoms, 4×4×4 k-mesh): 21 s on 16 vCPUs (AMD EPYC).", "Our DFT code, DD-RSH-CAM's screened stand-in single point with band energies (14 atoms, 4×4×4 k-mesh, bands at 1 k-point): 42 s on 16 vCPUs (AMD EPYC).", "Our DFT code, r²SCAN single point (14 atoms, 4×4×4 k-mesh): 5 s on 4 vCPUs (Intel Xeon).", "Our DFT code, HSE06 single point with band energies (14 atoms, 4×4×4 k-mesh, bands at 1 k-point): 45 s on 16 vCPUs (Intel Xeon).", "Our DFT code, r²SCAN single point with band energies (14 atoms, 4×4×4 k-mesh, bands at 4 k-points): 5 s on 4 vCPUs (Intel Xeon).", "Our DFT code, r²SCAN DFPT Γ-point phonons, permittivity and Born charges with their ground state (14 atoms, 4×4×4 k-mesh, further k-points of its own for the field's response): 23 s on 16 vCPUs (Intel Xeon).", "pydefect, finite-size charge corrections, 27 runs: 2 to 3 s each on 4 vCPUs, summing to 64 s.", "Its runs, timed or not, include those on the perfect crystal, and the semilocal search for the defect's structures."]}}